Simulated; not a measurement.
{"material": "amorphous Hf₈₁Zr₁₉ oxide", "family": "amorphous high-κ oxides", "design": {"base": "Hf", "second": "Zr", "second_percent": 19, "third": null, "third_percent": 0, "fourth": null, "fourth_percent": 0, "nitrogen": 0}, "nominal_atomic_percent": {"Hf": 27.0, "O": 66.67, "Zr": 6.33}, "method": "One cell of this glass, which learned potentials quenched from the melt and DFT then relaxed. One cell's values scatter about the glass's. Springs kept the hot anions from pairing. So fast a quench leaves more disorder than a real glass has, and the composition may really crystallise or unmix. VASP then calculated the cells in r²SCAN+rVV10 at one k-point, without spin. A cell counts as relaxed if no force is over 0.15 eV/Å. A learned potential proposes how the ions follow a strain or a field, and directions in which it slides are pinned. That can leave one cell's modulus a fifth too high. The moduli are Voigt's averages, an upper bound. Neighbours are counted within 1.32 times the cation's usual distance to its three nearest anions, and their means are over the cations. The mean bond length averages each kind of bond's median. The formation energy is from the elements' crystals and molecules, whose runs had their own cutoff and k-meshes, with no correction. The electrons' responses are plain r²SCAN's. The spectrum is of independent electrons on a finer mesh, with the empty bands raised by HSE06's shift. Tauc's line is fitted where α is 30,000 to 200,000 per cm, and no gap is given where it ends well below the cells' lowest transitions. The index is at 633 nm, from ε∞ in a finite field, with that spectrum's dispersion.", "check_against_measurements": {"summary": "Against measurements on dense films and bulk glasses of oxides and oxynitrides, this method's mean error, and its root-mean-square error in a change, were: density 1% low and 5% (45 cases); Young's modulus 18% low and 21% (29 cases); index 1% high and 3% (34 cases); dielectric constant κ 3% low and 37% (76 cases); Tauc gap 13% low and 23% (31 cases, and 1 with no value). Over amorphous materials of all sorts, they were 1% high and 2% for 50 bond lengths, and 1% high and 13% for 53 coordination numbers. No formation energy or thermal conductivity was compared.", "properties": {"density": {"bar": "met", "least_change_taken_as_resolved": "12%"}, "Young's modulus": {"bar": "missed, with an error in a change of 21% (23% among films), against a bar of 11% and 64% for predicting no change", "least_change_taken_as_resolved": "26%"}, "refractive index": {"bar": "missed, with an error in a change of 4.1% among films, against a bar of 3.5% and 19% for predicting no change", "least_change_taken_as_resolved": "7%"}, "dielectric constant κ": {"bar": "missed, with an error in a change of 37% (45% among films), against a bar of 15% and 90% for predicting no change", "least_change_taken_as_resolved": "57%"}, "Tauc gap": {"bar": "missed, with an error in a change of 23%, against a bar of 9% and 39% for predicting no change", "least_change_taken_as_resolved": "26%"}, "mean bond length": {"bar": "missed, with an error in a change of 2.7% among films, against a bar of 2% and 22% for predicting no change", "least_change_taken_as_resolved": "4%"}, "mean coordination number": {"bar": "missed, with an error in a change of 13% (15% among films), against a bar of 10% and 69% for predicting no change", "least_change_taken_as_resolved": "17%"}}}, "atoms_in_the_cell": {"Hf": 27, "O": 66, "Zr": 6}, "density_g_per_cm3": 8.896, "youngs_modulus_gpa": 158.533, "mean_coordination": 6.424, "mean_bond_length_angstrom": 2.11, "formation_energy_ev_per_atom": -3.734, "static_dielectric_constant": 21.233, "refractive_index": 2.13, "tauc_gap_ev": 5.333, "bulk_modulus_gpa": 157.299, "shear_modulus_gpa": 59.508, "electronic_dielectric_constant": 4.399, "hse06_gap_between_levels_at_gamma_ev": 5.088, "failures": [], "structure_from_the_learned_potential": {"cubic_cell_side_angstrom": 10.646, "positions_angstrom": {"Hf": [[4.07, 8.495, 5.737], [5.019, 4.311, 6.5], [6.206, 10.565, 1.152], [3.098, 1.851, 2.837], [7.01, 8.77, 4.257], [10.093, 9.215, 5.894], [2.88, 2.906, 8.684], [0.729, 1.033, 0.405], [0.513, 3.763, 2.32], [7.057, 9.128, 8.228], [6.199, 1.187, 5.995], [2.666, 0.589, 6.22], [2.943, 5.63, 3.328], [9.497, 1.174, 7.752], [1.632, 6.732, 0.164], [7.79, 6.239, 6.455], [8.157, 3.45, 1.076], [1.453, 6.644, 6.007], [5.968, 4.111, 3.593], [0.638, 9.316, 2.942], [9.476, 6.419, 3.643], [10.387, 4.236, 8.591], [3.843, 9.912, 9.172], [6.328, 1.973, 9.299], [7.601, 5.714, 9.49], [4.221, 6.55, 8.778], [6.296, 7.155, 1.58]], "O": [[0.359, 7.912, 4.563], [6.158, 8.318, 6.14], [10.328, 0.135, 9.402], [2.722, 7.989, 9.505], [9.961, 2.418, 1.277], [10.402, 2.812, 4.046], [1.898, 2.472, 1.332], [5.723, 6.307, 10.337], [9.443, 4.863, 2.381], [10.549, 2.714, 7.001], [8.288, 1.722, 6.015], [8.355, 2.156, 8.96], [3.328, 5.587, 10.399], [6.441, 0.383, 7.863], [3.351, 6.941, 6.927], [4.595, 6.056, 2.206], [5.392, 2.63, 4.894], [6.004, 5.741, 7.734], [0.994, 5.394, 4.404], [4.59, 10.631, 5.81], [2.079, 8.092, 1.936], [3.439, 1.032, 8.186], [6.708, 4.835, 1.747], [2.256, 3.641, 3.518], [3.729, 4.645, 8.048], [0.409, 7.942, 7.201], [5.178, 8.459, 8.626], [4.364, 2.841, 10.037], [2.848, 9.424, 7.345], [9.12, 4.553, 10.29], [0.771, 5.626, 9.478], [8.016, 7.026, 0.433], [2.06, 1.508, 4.56], [5.073, 8.455, 3.8], [2.025, 0.094, 2.162], [7.094, 1.681, 0.719], [1.009, 2.68, 9.442], [7.542, 9.654, 10.14], [7.355, 9.138, 2.103], [6.661, 4.957, 5.354], [5.802, 2.74, 7.449], [4.226, 4.862, 4.692], [0.646, 0.011, 6.895], [0.101, 8.149, 10.18], [4.552, 3.311, 2.264], [1.53, 5.436, 1.738], [2.113, 10.43, 10.095], [1.065, 4.93, 6.976], [10.032, 10.43, 4.236], [2.911, 7.157, 4.579], [7.611, 2.829, 3.149], [8.759, 9.92, 7.25], [8.544, 8.0, 5.346], [8.632, 4.977, 7.83], [7.147, 0.131, 4.388], [9.948, 7.925, 2.254], [4.662, 0.451, 2.409], [4.975, 8.757, 1.07], [6.651, 3.911, 10.082], [10.215, 10.322, 1.446], [9.3, 5.577, 5.39], [7.435, 6.885, 3.329], [5.208, 0.361, 10.129], [2.762, 2.737, 6.595], [8.017, 7.38, 8.267], [2.661, 9.62, 4.506]], "Zr": [[1.145, 3.451, 5.465], [3.619, 9.265, 2.579], [9.104, 8.787, 0.546], [8.817, 1.556, 4.141], [0.971, 9.285, 8.702], [4.88, 4.453, 0.552]]}}, "structure_relaxed_by_dft": {"cubic_cell_side_angstrom": 10.623, "positions_angstrom": {"Hf": [[4.075, 8.476, 5.74], [4.994, 4.301, 6.479], [6.189, 10.543, 1.143], [3.093, 1.844, 2.834], [7.007, 8.761, 4.234], [10.082, 9.191, 5.871], [2.866, 2.908, 8.667], [0.714, 1.032, 0.389], [0.511, 3.749, 2.312], [7.033, 9.104, 8.194], [6.193, 1.195, 5.978], [2.662, 0.586, 6.221], [2.932, 5.631, 3.316], [9.468, 1.163, 7.724], [1.616, 6.708, 0.165], [7.771, 6.231, 6.434], [8.142, 3.45, 1.075], [1.448, 6.624, 5.995], [5.963, 4.113, 3.587], [0.63, 9.296, 2.925], [9.461, 6.414, 3.626], [10.336, 4.202, 8.568], [3.826, 9.889, 9.17], [6.323, 1.978, 9.279], [7.577, 5.707, 9.461], [4.208, 6.536, 8.767], [6.28, 7.13, 1.574]], "O": [[0.368, 7.891, 4.542], [6.174, 8.304, 6.14], [10.285, 0.106, 9.383], [2.711, 7.963, 9.487], [9.924, 2.4, 1.28], [10.378, 2.813, 4.039], [1.892, 2.455, 1.325], [5.7, 6.293, 10.31], [9.41, 4.838, 2.382], [10.538, 2.692, 6.979], [8.28, 1.718, 5.994], [8.375, 2.188, 8.949], [3.312, 5.57, 10.395], [6.473, 0.401, 7.849], [3.341, 6.916, 6.911], [4.577, 6.058, 2.196], [5.368, 2.638, 4.891], [5.991, 5.736, 7.716], [1.004, 5.378, 4.394], [4.593, 10.606, 5.836], [2.07, 8.066, 1.93], [3.404, 1.031, 8.185], [6.686, 4.841, 1.74], [2.254, 3.637, 3.492], [3.731, 4.641, 8.048], [0.409, 7.915, 7.182], [5.157, 8.442, 8.601], [4.353, 2.826, 10.007], [2.845, 9.395, 7.341], [9.098, 4.559, 10.27], [0.771, 5.576, 9.467], [7.989, 7.016, 0.421], [2.053, 1.517, 4.56], [5.075, 8.445, 3.809], [2.026, 0.084, 2.178], [7.084, 1.674, 0.722], [0.987, 2.639, 9.424], [7.505, 9.633, 10.115], [7.344, 9.117, 2.099], [6.644, 4.952, 5.339], [5.794, 2.738, 7.433], [4.211, 4.866, 4.676], [0.648, 0.006, 6.883], [0.096, 8.106, 10.154], [4.54, 3.312, 2.263], [1.504, 5.432, 1.742], [2.095, 10.394, 10.095], [1.067, 4.91, 6.971], [10.019, 10.412, 4.224], [2.907, 7.161, 4.563], [7.585, 2.832, 3.142], [8.741, 9.884, 7.217], [8.538, 7.981, 5.307], [8.605, 4.966, 7.807], [7.127, 0.144, 4.367], [9.921, 7.902, 2.238], [4.65, 0.451, 2.406], [4.957, 8.745, 1.063], [6.638, 3.904, 10.067], [10.187, 10.3, 1.443], [9.305, 5.581, 5.385], [7.42, 6.862, 3.319], [5.198, 0.371, 10.098], [2.801, 2.747, 6.576], [8.012, 7.37, 8.241], [2.672, 9.613, 4.526]], "Zr": [[1.157, 3.442, 5.447], [3.61, 9.237, 2.585], [9.074, 8.775, 0.531], [8.809, 1.552, 4.111], [0.966, 9.244, 8.686], [4.861, 4.438, 0.55]]}}, "run_times": ["melt and quench on the learned potential PET-MAD-S 1.6 (with VASP's single points, to correct its pressure), 6 runs (99 to 102 atoms): 5,517 to 12,728 s each on 4 vCPUs (AMD EPYC, Intel Xeon).", "r²SCAN+rVV10 relaxation in VASP, 6 runs (99 to 102 atoms): 254 to 931 s each on 16 vCPUs (AMD EPYC, Intel Xeon).", "r²SCAN response to a field in VASP, 4 runs (99 to 102 atoms): 890 to 2,218 s each on 16 vCPUs (AMD EPYC, Intel Xeon).", "r²SCAN+rVV10 force constants in VASP, 4 runs (99 to 102 atoms): 516 to 913 s each on 16 vCPUs (AMD EPYC).", "r²SCAN+rVV10 elastic constants in VASP, 6 runs (99 to 102 atoms): 787 to 1,618 s each on 16 vCPUs (AMD EPYC, Intel Xeon).", "HSE06 levels in VASP, 4 runs (99 to 102 atoms): 236 to 377 s each on 16 vCPUs (AMD EPYC, Intel Xeon).", "r²SCAN optical spectrum in VASP, 4 runs (99 to 102 atoms): 540 to 935 s each on 16 vCPUs (AMD EPYC, Intel Xeon)."]}